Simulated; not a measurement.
{"material": "amorphous Ge₁₆Sb₁₀As₆S₆₈", "family": "infrared chalcogenide glasses", "design": {"base": "S", "second": "Sb", "second_percent": 10, "third": "As", "third_percent": 6, "fourth": "Ge", "fourth_percent": 16}, "nominal_atomic_percent": {"As": 6.0, "Ge": 16.0, "S": 68.0, "Sb": 10.0}, "method": "One cell of this glass, which learned potentials quenched from the melt and DFT then relaxed. One cell's values scatter about the glass's. The melts were cooled under a load, which was chosen to bring six trial glasses near their measured densities. So fast a quench leaves more disorder than a real glass has, and the composition may really crystallise or unmix. VASP then calculated the cells in r²SCAN+rVV10 at one k-point, without spin. A learned potential proposes how the ions follow a strain or a field, and directions in which it slides are pinned. That can leave one cell's modulus a fifth too high. The moduli are Voigt's averages, an upper bound. Neighbours are counted within 0.4 Å of the sum of their covalent radii but not across four-membered rings, and their means are over the atoms. The mean bond length averages each kind of bond's median. The formation energy is from the elements' crystals and molecules, with no correction. The electrons' responses are plain r²SCAN's. The spectrum is of independent electrons on a finer mesh, with the empty bands raised by HSE06's shift. Tauc's line is fitted where α is 100,000 to 400,000 per cm. The index is at 1550 nm, from that spectrum alone. The index leaves out the defects' absorption, below the Tauc gap or under 0.25 eV in r²SCAN. A nearly gapless cell's index can be a fifth from the others'.", "check_against_measurements": {"summary": "Against measurements on chalcogenide films and glasses, this method's mean error, and its root-mean-square error in a change, were: density 3% low and 4% (32 cases, and 1 with no value); Young's modulus 14% low and 20% (32 cases); index 7% high and 11% (18 cases); dielectric constant κ 4% high and 24% (8 cases, and 2 with no value); Tauc gap 22% low and 29% (27 cases). Over amorphous materials of all sorts, they were 1% high and 2% for 50 bond lengths, and 1% high and 13% for 53 coordination numbers. Between like materials the Tauc gap did no better than predicting no change. There were too few cases to judge dielectric constant κ. No formation energy or thermal conductivity was compared.", "properties": {"density": {"bar": "met", "least_change_taken_as_resolved": "10%"}, "Young's modulus": {"bar": "missed, with an error in a change of 20%, against a bar of 13% and 44% for predicting no change", "least_change_taken_as_resolved": "22%"}, "refractive index": {"bar": "missed, with an error in a change of 11%, against a bar of 3.5% and 22% for predicting no change", "least_change_taken_as_resolved": "13%"}, "mean bond length": {"bar": "missed, with an error in a change of 2.7% among films, against a bar of 2% and 22% for predicting no change", "least_change_taken_as_resolved": "4%"}, "mean coordination number": {"bar": "missed, with an error in a change of 13% (15% among films), against a bar of 10% and 69% for predicting no change", "least_change_taken_as_resolved": "17%"}}, "failed": {"Tauc gap, between like materials": "an error in a change of 29%, against a bar of 9% and 24% for predicting no change"}}, "atoms_in_the_cell": {"As": 6, "Ge": 16, "S": 68, "Sb": 10}, "density_g_per_cm3": 3.001, "youngs_modulus_gpa": 14.378, "mean_coordination": 2.52, "mean_bond_length_angstrom": 2.291, "formation_energy_ev_per_atom": -0.191, "static_dielectric_constant": 8.029, "refractive_index": 2.238, "tauc_gap_ev": 2.358, "bulk_modulus_gpa": 11.637, "shear_modulus_gpa": 5.555, "electronic_dielectric_constant": 5.14, "hse06_gap_between_levels_at_gamma_ev": 1.185, "failures": [], "structure_from_the_learned_potential": {"cubic_cell_side_angstrom": 14.015, "positions_angstrom": {"As": [[4.681, 2.301, 8.089], [2.025, 12.185, 10.54], [6.165, 7.117, 12.146], [7.551, 4.767, 0.168], [13.633, 2.961, 0.159], [10.997, 6.631, 8.5]], "Ge": [[1.749, 2.765, 2.687], [2.306, 7.912, 8.852], [11.488, 7.771, 3.922], [8.311, 5.62, 7.608], [13.664, 9.967, 9.342], [0.82, 8.391, 2.701], [9.506, 13.53, 13.03], [11.726, 8.625, 11.205], [2.449, 5.0, 8.721], [10.655, 13.372, 4.368], [7.977, 11.705, 9.173], [1.99, 3.025, 6.092], [11.498, 11.323, 13.441], [12.661, 10.499, 4.27], [4.472, 12.151, 0.391], [9.297, 5.591, 4.305]], "S": [[9.853, 12.101, 0.715], [6.661, 10.086, 5.161], [7.068, 4.987, 12.06], [7.335, 1.617, 1.692], [13.041, 4.557, 12.68], [10.986, 12.545, 11.622], [8.027, 10.15, 10.683], [4.532, 0.091, 10.55], [10.893, 0.651, 2.596], [3.042, 13.7, 9.204], [2.737, 7.342, 3.344], [9.433, 7.401, 3.033], [4.305, 6.187, 13.523], [9.115, 11.018, 7.336], [13.959, 8.981, 11.333], [5.264, 5.385, 1.026], [0.855, 10.221, 3.978], [8.795, 13.795, 9.4], [4.173, 3.537, 6.258], [2.596, 11.595, 1.49], [10.923, 9.173, 13.184], [6.552, 5.051, 8.85], [0.839, 8.468, 0.488], [11.693, 9.701, 2.492], [11.995, 1.589, 8.579], [1.187, 4.153, 4.338], [13.44, 6.789, 3.279], [3.764, 3.542, 9.751], [0.777, 3.926, 7.729], [13.328, 11.937, 0.503], [3.626, 9.366, 9.833], [9.958, 0.634, 6.061], [9.295, 3.71, 3.044], [10.229, 1.59, 13.521], [10.102, 4.526, 8.342], [9.017, 7.665, 8.004], [6.191, 11.674, 1.619], [1.677, 3.852, 0.772], [1.672, 6.327, 10.313], [7.4, 7.966, 13.629], [4.712, 13.22, 5.065], [7.473, 5.372, 5.564], [9.214, 11.796, 3.902], [4.784, 11.003, 12.526], [12.208, 3.887, 1.627], [4.208, 8.247, 2.14], [10.961, 6.602, 10.824], [10.208, 2.347, 11.604], [4.411, 0.363, 0.178], [5.881, 11.996, 8.404], [3.39, 10.15, 6.523], [3.629, 1.756, 3.223], [7.377, 2.83, 3.279], [0.153, 12.142, 9.25], [7.401, 13.428, 12.489], [3.317, 6.575, 7.382], [6.798, 3.026, 8.526], [0.51, 8.709, 7.76], [1.514, 0.879, 6.231], [11.243, 5.733, 5.263], [6.705, 2.674, 13.992], [0.222, 1.134, 2.59], [11.773, 9.084, 5.733], [13.675, 3.672, 10.937], [1.312, 13.702, 12.114], [12.655, 12.589, 5.032], [11.428, 9.847, 9.347], [5.74, 7.071, 2.464]], "Sb": [[4.472, 10.849, 4.397], [3.194, 1.256, 12.305], [7.671, 12.273, 5.776], [2.485, 13.835, 4.2], [12.327, 2.404, 3.587], [12.431, 1.472, 10.953], [1.271, 10.726, 13.644], [5.31, 9.637, 7.907], [7.211, 10.942, 13.157], [10.847, 13.431, 8.045]]}}, "structure_relaxed_by_dft": {"cubic_cell_side_angstrom": 14.047, "positions_angstrom": {"As": [[4.626, 2.289, 8.076], [1.955, 12.242, 10.451], [6.62, 7.662, 12.259], [7.35, 4.922, 0.508], [13.696, 2.871, 0.109], [11.074, 6.532, 8.463]], "Ge": [[1.773, 2.633, 2.628], [2.276, 7.889, 8.94], [11.474, 7.729, 3.964], [8.322, 5.508, 7.664], [13.667, 9.998, 9.331], [0.836, 8.416, 2.792], [9.678, 13.473, 13.015], [11.868, 8.495, 11.197], [2.374, 4.985, 8.724], [10.577, 13.314, 4.348], [8.029, 11.811, 9.29], [1.978, 3.026, 6.052], [11.532, 11.133, 13.455], [12.617, 10.484, 4.271], [4.416, 12.436, 0.253], [9.32, 5.498, 4.335]], "S": [[9.723, 11.876, 0.566], [6.568, 10.033, 5.292], [7.703, 5.685, 12.493], [7.326, 1.682, 1.516], [13.082, 4.44, 12.648], [11.121, 12.42, 11.639], [8.22, 10.345, 10.999], [4.37, 0.217, 10.563], [10.862, 0.475, 2.517], [2.945, 13.817, 9.177], [2.746, 7.507, 3.684], [9.374, 7.372, 3.143], [4.541, 6.856, 13.005], [9.054, 10.889, 7.519], [0.013, 9.094, 11.351], [4.886, 5.676, 0.532], [0.786, 10.336, 3.932], [8.898, 13.866, 9.405], [4.151, 3.568, 6.253], [2.665, 11.794, 1.469], [11.036, 8.97, 13.19], [6.613, 4.96, 8.996], [1.048, 8.468, 0.584], [11.629, 9.665, 2.506], [12.018, 1.553, 8.497], [1.181, 4.062, 4.243], [13.473, 6.81, 3.342], [3.694, 3.526, 9.754], [0.724, 3.945, 7.658], [13.309, 11.858, 0.532], [3.638, 9.237, 10.046], [9.878, 0.57, 6.024], [9.365, 3.663, 2.973], [10.416, 1.479, 13.545], [10.159, 4.432, 8.321], [9.059, 7.561, 8.042], [6.308, 11.939, 1.331], [1.711, 3.77, 0.732], [1.535, 6.278, 10.323], [7.28, 8.871, 14.01], [4.76, 13.217, 5.142], [7.508, 5.181, 5.608], [9.134, 11.687, 3.987], [4.731, 11.222, 12.423], [12.328, 3.797, 1.639], [4.235, 8.318, 2.501], [11.148, 6.454, 10.791], [10.261, 2.301, 11.66], [4.432, 0.597, 14.017], [5.872, 12.012, 8.743], [3.368, 10.284, 6.875], [3.656, 1.631, 3.192], [7.404, 2.872, 3.099], [0.075, 12.179, 9.155], [7.554, 13.578, 12.403], [3.318, 6.578, 7.456], [6.75, 2.943, 8.614], [0.52, 8.709, 7.788], [1.504, 0.878, 6.238], [11.294, 5.641, 5.242], [7.095, 2.881, 13.793], [0.275, 0.963, 2.499], [11.779, 9.064, 5.768], [13.766, 3.565, 10.928], [1.224, 13.631, 12.158], [12.59, 12.584, 5.043], [11.436, 9.745, 9.379], [5.541, 6.851, 2.251]], "Sb": [[4.34, 10.838, 4.683], [2.923, 1.354, 12.241], [7.658, 12.188, 5.899], [2.496, 13.802, 4.258], [12.387, 2.183, 3.502], [12.454, 1.404, 10.885], [1.3, 10.741, 13.723], [5.325, 9.652, 8.149], [7.086, 11.213, 13.078], [10.907, 13.445, 7.977]]}}, "run_times": ["melt and quench on a learned NEP in LAMMPS, and an anneal on PET-MAD-S 1.6, 6 runs (100 atoms): 687 to 743 s each on 4 vCPUs (Intel Xeon).", "r²SCAN+rVV10 relaxation in VASP, 6 runs (100 atoms): 503 to 1,958 s each on 16 vCPUs (Intel Xeon).", "r²SCAN response to a field in VASP, 4 runs (100 atoms): 974 to 2,862 s each on 16 vCPUs (AMD EPYC, Intel Xeon).", "r²SCAN+rVV10 force constants in VASP, 3 runs (100 atoms): 536 to 934 s each on 16 vCPUs (AMD EPYC, Intel Xeon).", "r²SCAN+rVV10 elastic constants in VASP, 6 runs (100 atoms): 620 to 1,100 s each on 16 vCPUs (AMD EPYC, Intel Xeon).", "HSE06 levels in VASP, 4 runs (100 atoms): 134 to 323 s each on 16 vCPUs (AMD EPYC, Intel Xeon).", "r²SCAN optical spectrum in VASP, 4 runs (100 atoms): 439 to 765 s each on 16 vCPUs (AMD EPYC, Intel Xeon)."]}